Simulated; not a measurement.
{"formula": "Eu", "space_group": "Cmme", "property": "Mössbauer parameters", "of": {"nucleus": "151Eu"}, "method": {"name": "r²SCAN", "program": "dft", "known_error": "In our tests its isomer shifts missed 26 measured ones by 1.3 mm/s on average, of a range of 14."}, "notes": ["The parameters are for atoms at rest. Velocities are for the γ ray of 21.54 keV. The coupling is eQVzz, for the ground level's tabulated quadrupole moment Q of +903 mb (Stone, IAEA, INDC(NDS)-0833, 2021).", "The isomer shift is against EuF₃, from the density at the nucleus by a straight line that is fitted to the measured shifts of 26 sites. It spreads the shifts of Eu(II) about half as widely again as they are measured. For Eu(III) it has held only in oxides and a fluoride. Beside Cl and Br, r²SCAN left that ion partly divalent, and its shift 4 mm/s too low. We haven't compared this nucleus's calculated couplings with measured ones.", "Spin–orbit coupling is left out, which can move the gradients at and beside Eu. In our tests it moved some heavy elements' by next to nothing, and Bi's in Bi₂Se₃ by over half.", "The gradients are those of the magnetic state, whose order, uneven filling of the orbitals or slight distortion can give a site a gradient or an asymmetry that the structure's symmetry forbids.", "In a metal, Eu that is really trivalent or of intermediate valence can come out too nearly divalent, with a shift that is several mm/s too low.", "The remaining notes are on the crystal's structure and ground state.", "r²SCAN puts Eu's filled 4f levels too high, which narrows the gap of a compound of divalent Eu or closes it, and its volume can be 5% too small.", "r²SCAN can choose the wrong magnetic order in a metal."], "caution": "The crystal's structure or ground state is in some doubt; see the notes after the results.", "values": {"sites": {"Eu": {"isomer_shift_mm_per_s": -6.2, "quadrupole_coupling_mm_per_s": 1.6, "Vzz_1e21_V_per_m2": 1.28, "asymmetry": 0.16, "Vzz_axis": "along c"}}}, "structure": {"cell": {"a": 4.588, "b": 6.152, "c": 6.132}, "sites": [["Eu", "4g", 0, 0.25, 0.2346]], "relaxed_in": "r²SCAN", "starting_structure": "a measured one from the Crystallography Open Database"}, "measured": ["The measured isomer shift of its Eu atoms is −7.3 mm/s, against EuF₃, by Mössbauer spectroscopy (quoted by Schauble, 2023)."], "ground_state": {"method": "r²SCAN", "program": "dft", "energy_above_hull_meV_per_atom": 0, "magnetic_order": "antiferromagnetic"}, "notes_on_the_results": {"notes": ["No hyperfine field is given, since in our tests at Eu and Gd its contact part was 3 to 8 times the whole measured field.", "The remaining notes are on the crystal's structure and ground state.", "Its volume ends 8% smaller than in the measured structure from which it began, which is beyond the usual error.", "The crystal's relaxation began in space group Im-3m with 1 atom in the primitive cell, and didn't keep that symmetry.", "A non-collinear magnetic order, of which none was calculated, is likely to be lower."]}, "run_times": {"this_property": ["r²SCAN single point with electric field gradients, 2 runs (4 atoms, spin-polarised): 37 s (2,592 k-points) and 72 s (5,760 k-points) on 16 vCPUs (AMD EPYC)."]}}